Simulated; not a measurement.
{"material": "Hf0.5Zr0.5O2 with Ba on 3.12% of the cation sites and compensating vacancies on 1.56% of the O sites, stress-free", "series": ["Hf0.5Zr0.5O2 with 1 X on cation sites and 1 anion vacancy, in a cell of 32 formula units, stress-free: the element X changes", "Fluorite oxides with 1 Ba on cation sites and 1 anion vacancy, in a cell of 32 formula units, stress-free: the host changes", "Hf0.5Zr0.5O2 with n Ba on cation sites and n anion vacancies, in a cell of 32 formula units, stress-free: the number n changes"], "method": "Plane-wave PAW DFT in our DFT code, with static nuclei, in a neutral periodic cell of 32 formula units, Zr16Hf15BaO63. Structures were searched with the learned potential PET-MAD, which also proposed the steps, and relaxed on r²SCAN+rVV10's forces at the k-point (¼, ¼, ¼). Values in r²SCAN, PBEsol and LDA are each relaxed again in that functional, on its own lattice, and HSE06's are single points on the r²SCAN+rVV10 structures. Energies, gaps and charges are taken on four k-points that include Γ, after a search for lower electronic states, which also tries spin in the main method, and in the others if the gap is narrow. A gap is between the last filled and the first empty level there, a defect's included. The smooth cutoff is centred at 570 eV, or 510 eV in HSE06. The cell's edges are free and its angles held, but for the monoclinic phase's own. The polar phase's long axis is a, its polar and spacer layers alternate along b, and its polar axis is c. Space groups are those of the pure oxides. Each phase was tested for a plateau by relaxing its atoms further, towards 0.001 eV/Å, and then its cell if they moved, and any fall of over 0.5 meV per formula unit was kept. The cations are in one fixed quasi-random arrangement. Coordinations are Hoppe's effective ones, with their weighted bond lengths. PET-MAD tried each compensating vacancy or guest anion on each site in turn, separately in each stress-free phase. The search for the tetragonal phase leans against forms in which Hf and Zr lose their eighth bond, and of two searches for a sevenfold phase, one that keeps it whole is preferred to one that half collapses. Two cells' levels are lined up by the mean electrostatic potential at their O atoms. There is no vibrational, surface or interface energy.", "known_errors": ["The checks against measurements give mean differences, for r²SCAN+rVV10 unless another method is named. Our marks were set beforehand. A value's is in brackets, and changes between compositions or stresses have to be within 50% of their size, with 80% going the right way.", "The polar phase's lattice constants, against measured ones of HfO2 with Ce, Y or Zr and of ZrO2: 0.6% off on 16 values (mark 1%). This met our marks.", "The HSE06 gap, against a film of Hf0.5Zr0.5O2: 6% too high on 1 value (mark 10%). This met our marks.", "The tetragonal phase's energy over the monoclinic's at 0 K, against the heats of that change in hot HfO2 and ZrO2: 28% too high on 2 values (mark 30%); the change is 98% off. This missed our marks.", "Whether the dopants with which one lab found a high remanent polarisation (Y, La, Sr, Ba, Nd, Sm and Er) favour polar over monoclinic HfO2, at 6.25%, more than those with a low one (Al, Ga, In, Mg, Co and Ni): 42 of 42 pairs go the right way. This met our marks. The order within either group wasn't tested.", "Which way HfO2's phases move with more Y, Sr, Ba, Mg or Ce, against experiment: 5 of 6 go the right way. This met our marks. The wrong one is Mg's.", "Other dopants weren't checked, nor the effects of vacancies or strain.", "VASP's r²SCAN+rVV10 differs by 6% on 23 energies (of 36 meV per formula unit on average).", "In undoped crystals, on 33 energies (of 47 meV per formula unit on average), the differences from the RPA are 6% for r²SCAN+rVV10, 33% for r²SCAN, 13% for PBEsol, 35% for LDA and 50% for HSE06.", "A doped cell's stress-free phases are searched twice, the second time harder. So a lower form may remain.", "Another quasi-random arrangement of the dopants changed 84 energies between phases by 24% on average, and 28 meV per formula unit at most."], "doubts": ["Some of these results are doubtful; see the notes after them."], "energy_over_the_polar_phase_meV_per_formula_unit": {"monoclinic (P2₁/c)": {"r²SCAN+rVV10": -23.2, "r²SCAN": -38.6, "PBEsol": -39.2, "LDA": -27.3, "HSE06": -47.9, "methods_agree_on_the_sign": "yes"}, "antipolar orthorhombic (Pbca)": {"r²SCAN+rVV10": -17.1, "r²SCAN": -14.5, "PBEsol": -14.3, "LDA": -15.4, "HSE06": -12.3, "methods_agree_on_the_sign": "yes"}, "tetragonal (P4₂/nmc)": {"r²SCAN+rVV10": 36.6, "r²SCAN": 38.7, "PBEsol": 31.3, "LDA": 21.7, "HSE06": 35.6, "methods_agree_on_the_sign": "yes"}}, "lowest_of_these": {"r²SCAN+rVV10": "monoclinic", "r²SCAN": "monoclinic", "PBEsol": "monoclinic", "LDA": "monoclinic", "HSE06": "monoclinic"}, "changes": {"from": "Hf0.5Zr0.5O2, stress-free", "the monoclinic (P2₁/c) phase's energy over the polar phase's, in meV per formula unit": {"r²SCAN+rVV10": 15.7, "r²SCAN": 17.1, "PBEsol": 17.2, "LDA": 16.9, "HSE06": 17.7, "methods_agree_on_the_sign": "yes"}, "the antipolar orthorhombic (Pbca) phase's energy over the polar phase's, in meV per formula unit": {"r²SCAN+rVV10": -0.3, "r²SCAN": -1.5, "PBEsol": -0.3, "LDA": 0.5, "HSE06": -1.8, "methods_agree_on_the_sign": "too close to tell"}, "the tetragonal (P4₂/nmc) phase's energy over the polar phase's, in meV per formula unit": {"r²SCAN+rVV10": -17.3, "r²SCAN": -17.7, "PBEsol": -19.2, "LDA": -17.5, "HSE06": -18.6, "methods_agree_on_the_sign": "yes"}, "the polar phase's gap, in eV": {"r²SCAN+rVV10": -0.26, "r²SCAN": -0.25, "PBEsol": -0.24, "LDA": -0.26, "HSE06": -0.32, "methods_agree_on_the_sign": "yes"}, "the polar phase's last filled and first empty levels, in eV": {"HSE06": [0.02, -0.29]}}, "phases": {"polar orthorhombic (Pca2₁)": {"search": "PET-MAD relaxed 91 starts, of which 89 kept this phase, and r²SCAN+rVV10 refined 2.", "r²SCAN+rVV10": {"a_b_c_A": [5.272, 5.043, 5.091], "volume_per_cation_site_A3": 33.83, "by_element": {"Ba": {"coordination": 7.0, "bond_A": 2.595, "bader_charge_e": 1.53}, "Hf": {"coordination": 6.7, "bond_A": 2.129, "bader_charge_e": 2.73}, "Zr": {"coordination": 6.6, "bond_A": 2.143, "bader_charge_e": 2.68}, "O": {"coordination": 3.3, "bond_A": 2.136, "bader_charge_e": -1.35}}, "mean_anion_shifts_from_fluorite_A": {"tetragonal_along_a": 0.353, "polar_along_c": 0.288, "antipolar_along_c": 0.285}, "rms_shift_from_the_pure_phase_A": 0.13}, "r²SCAN": {"a_b_c_A": [5.288, 5.054, 5.107]}, "PBEsol": {"a_b_c_A": [5.262, 5.037, 5.084]}, "LDA": {"a_b_c_A": [5.217, 4.999, 5.041]}, "gap_eV": {"r²SCAN+rVV10": 4.32, "r²SCAN": 4.33, "PBEsol": 3.79, "LDA": 3.79, "HSE06": 5.4}, "lowest_sites_found": [{"what": "anion vacancy", "bonded_sites": ["Ba", "Hf", "Zr"], "nearest_dopant_A": 2.0}]}, "monoclinic (P2₁/c)": {"search": "PET-MAD relaxed 91 starts, of which 91 kept this phase, and r²SCAN+rVV10 refined 4.", "r²SCAN+rVV10": {"a_b_c_A": [5.281, 5.108, 5.235], "angles_deg": [90.0, 90.0, 98.9], "volume_per_cation_site_A3": 34.88, "by_element": {"Ba": {"coordination": 5.8, "bond_A": 2.547, "bader_charge_e": 1.54}, "Hf": {"coordination": 6.6, "bond_A": 2.125, "bader_charge_e": 2.72}, "Zr": {"coordination": 6.6, "bond_A": 2.14, "bader_charge_e": 2.68}, "O": {"coordination": 3.4, "bond_A": 2.134, "bader_charge_e": -1.35}}}, "r²SCAN": {"a_b_c_A": [5.317, 5.135, 5.233], "angles_deg": [90.0, 90.0, 99.2]}, "PBEsol": {"a_b_c_A": [5.29, 5.114, 5.221], "angles_deg": [90.0, 90.0, 99.3]}, "LDA": {"a_b_c_A": [5.233, 5.066, 5.187], "angles_deg": [90.0, 90.0, 99.2]}, "gap_eV": {"r²SCAN+rVV10": 4.28, "r²SCAN": 4.27, "PBEsol": 3.72, "LDA": 3.71, "HSE06": 5.37}, "last_filled_and_first_empty_levels'_shifts_from_the_polar_phase_eV": {"HSE06": [0.05, 0.01]}, "lowest_sites_found": [{"what": "anion vacancy", "bonded_sites": ["Ba", "Hf", "Zr"], "nearest_dopant_A": 2.1}]}, "antipolar orthorhombic (Pbca)": {"search": "PET-MAD relaxed 91 starts, of which 91 kept this phase, and r²SCAN+rVV10 refined 2.", "r²SCAN+rVV10": {"a_b_c_A": [5.264, 5.016, 5.099], "volume_per_cation_site_A3": 33.66, "by_element": {"Ba": {"coordination": 7.2, "bond_A": 2.617, "bader_charge_e": 1.54}, "Hf": {"coordination": 6.7, "bond_A": 2.129, "bader_charge_e": 2.73}, "Zr": {"coordination": 6.7, "bond_A": 2.146, "bader_charge_e": 2.68}, "O": {"coordination": 3.3, "bond_A": 2.136, "bader_charge_e": -1.35}}}, "r²SCAN": {"a_b_c_A": [5.275, 5.032, 5.115]}, "PBEsol": {"a_b_c_A": [5.256, 5.011, 5.092]}, "LDA": {"a_b_c_A": [5.215, 4.97, 5.047]}, "gap_eV": {"r²SCAN+rVV10": 4.43, "r²SCAN": 4.43, "PBEsol": 3.9, "LDA": 3.89, "HSE06": 5.56}, "last_filled_and_first_empty_levels'_shifts_from_the_polar_phase_eV": {"HSE06": [-0.09, 0.06]}, "lowest_sites_found": [{"what": "anion vacancy", "bonded_sites": ["Ba", "Hf", "Hf"], "nearest_dopant_A": 2.0}]}, "tetragonal (P4₂/nmc)": {"search": "PET-MAD relaxed 131 starts, of which 96 kept this phase, and r²SCAN+rVV10 refined 18.", "r²SCAN+rVV10": {"a_b_c_A": [5.112, 5.11, 5.152], "volume_per_cation_site_A3": 33.64, "by_element": {"Ba": {"coordination": 8.3, "bond_A": 2.622, "bader_charge_e": 1.54}, "Hf": {"coordination": 6.7, "bond_A": 2.134, "bader_charge_e": 2.73}, "Zr": {"coordination": 6.8, "bond_A": 2.158, "bader_charge_e": 2.7}, "O": {"coordination": 3.4, "bond_A": 2.149, "bader_charge_e": -1.36}}, "rms_shift_from_the_pure_phase_A": 0.34, "share_of_Hf_and_Zr_with_eight_bonds_of_those_that_vacancies_allow": 0.48}, "r²SCAN": {"a_b_c_A": [5.124, 5.121, 5.176]}, "PBEsol": {"a_b_c_A": [5.103, 5.103, 5.142]}, "LDA": {"a_b_c_A": [5.063, 5.061, 5.09]}, "gap_eV": {"r²SCAN+rVV10": 4.44, "r²SCAN": 4.49, "PBEsol": 3.93, "LDA": 3.91, "HSE06": 5.59}, "last_filled_and_first_empty_levels'_shifts_from_the_polar_phase_eV": {"HSE06": [-0.07, 0.13]}, "lowest_sites_found": [{"what": "anion vacancy", "bonded_sites": ["Ba", "Hf", "Hf", "Hf"], "nearest_dopant_A": 2.1}]}, "non-polar orthorhombic (Pbcn)": {"search": "PET-MAD relaxed 123 starts, of which 86 kept this phase, and r²SCAN+rVV10 refined 7.", "not_found": "In r²SCAN+rVV10 it relaxed to a structure nearer to the polar phase. It ended 0.13 Å rms from the pure polar phase, with 0 atoms over 0.7 Å from its sites, and 8% of the way to the antipolar phase. That end lies at +0.0 meV per formula unit from the polar phase."}}, "r²SCAN+rVV10_structure_of_the_polar_phase": {"cell_A": [[10.544, 0.0, 0.0], [0.0, 10.085, 0.0], [0.0, 0.0, 10.181]], "fractional_positions": {"Ba": "0.9917 0.9676 0.9886", "Hf": "0.0197 0.0114 0.4989; 0.9857 0.2438 0.7500; 0.0190 0.5043 0.4980; 0.9845 0.7390 0.2609; 0.2673 0.2421 0.4993; 0.2721 0.7446 0.5021; 0.4822 0.2435 0.2496; 0.4848 0.2431 0.7504; 0.5119 0.5059 0.0018; 0.5176 0.5087 0.5026; 0.4832 0.7426 0.2532; 0.7355 0.0151 0.7458; 0.7646 0.2462 0.0009; 0.7702 0.2422 0.4989; 0.7468 0.7369 0.0133", "Zr": "0.9874 0.2401 0.2453; 0.0156 0.5173 0.0017; 0.9904 0.7347 0.7293; 0.2332 0.0112 0.2521; 0.2373 0.0131 0.7487; 0.2603 0.2396 0.9981; 0.2353 0.5110 0.2493; 0.2368 0.5079 0.7517; 0.2727 0.7440 0.0005; 0.5162 0.0128 0.0007; 0.5183 0.0129 0.4987; 0.4880 0.7434 0.7503; 0.7361 0.0153 0.2469; 0.7343 0.5061 0.2550; 0.7368 0.5082 0.7540; 0.7644 0.7453 0.5034", "O": "0.1357 0.1474 0.1292; 0.1192 0.1484 0.3769; 0.1330 0.1471 0.6211; 0.1249 0.1603 0.8665; 0.0663 0.4161 0.1794; 0.1844 0.4101 0.4303; 0.0679 0.4136 0.6788; 0.1850 0.4200 0.9347; 0.1319 0.6549 0.1262; 0.1186 0.6443 0.3779; 0.1378 0.6447 0.6218; 0.1125 0.6557 0.8739; 0.0706 0.9086 0.2222; 0.1915 0.9171 0.4497; 0.0638 0.9154 0.6926; 0.2093 0.9087 0.9240; 0.3850 0.1077 0.1236; 0.3691 0.1093 0.3751; 0.3864 0.1101 0.6241; 0.3704 0.1080 0.8735; 0.3175 0.3425 0.1820; 0.4345 0.3430 0.4309; 0.3179 0.3421 0.6792; 0.4323 0.3424 0.9273; 0.3850 0.6059 0.1272; 0.3681 0.6083 0.3763; 0.3870 0.6069 0.6251; 0.3678 0.6077 0.8755; 0.3223 0.8426 0.1822; 0.4374 0.8429 0.4298; 0.3219 0.8409 0.6802; 0.4508 0.8377 0.9338; 0.6298 0.1495 0.1235; 0.6194 0.1481 0.3729; 0.6352 0.1499 0.6235; 0.6141 0.1441 0.8740; 0.5662 0.4093 0.1797; 0.6831 0.4100 0.4324; 0.5689 0.4131 0.6837; 0.6828 0.4154 0.9329; 0.6275 0.6422 0.1329; 0.6151 0.6465 0.3805; 0.6375 0.6448 0.6309; 0.6143 0.6430 0.8814; 0.5751 0.9061 0.1766; 0.6874 0.9133 0.4298; 0.5709 0.9130 0.6799; 0.7098 0.9140 0.9303; 0.8718 0.1192 0.1286; 0.8715 0.1044 0.3758; 0.8859 0.1073 0.6223; 0.8541 0.1308 0.8626; 0.8194 0.3488 0.1764; 0.9330 0.3422 0.4263; 0.8177 0.3450 0.6732; 0.9281 0.3598 0.9202; 0.8786 0.6107 0.1257; 0.8662 0.6075 0.3778; 0.8849 0.6008 0.6239; 0.8686 0.6483 0.8791; 0.8265 0.8465 0.1725; 0.9380 0.8348 0.4451; 0.8213 0.8441 0.6848"}}, "notes_on_the_results": {"doubts": ["The cell that is listed as tetragonal is so only on average. It has distorted with the cell's own period, and only 48% of the Hf and Zr that could have eight bonds keep them. An undistorted tetragonal phase would lie higher."]}, "run_times": ["one phase's search with PET-MAD, and its r²SCAN+rVV10 relaxations in our DFT code, 5 runs (95 atoms): 437 to 1,236 s each on 4 vCPUs (AMD EPYC).", "one phase's search with PET-MAD, and its r²SCAN+rVV10 relaxations in our DFT code, 5 runs (95 atoms): 582 to 2,456 s each on 8 vCPUs (AMD EPYC).", "tighter r²SCAN+rVV10 relaxations of the phases in our DFT code, 4 runs (95 atoms): 71 to 148 s each on 8 vCPUs (AMD EPYC, Intel Xeon).", "r²SCAN+rVV10 single points in our DFT code, with a search for lower electronic states and Bader charges (95 atoms): 576 s on 16 vCPUs (AMD EPYC).", "the phases, bands and saddle relaxed again in r²SCAN, in our DFT code, with steps from PET-MAD (95 atoms): 1,368 s on 8 vCPUs (AMD EPYC).", "tighter r²SCAN relaxations of the phases in our DFT code (95 atoms): 203 s on 8 vCPUs (AMD EPYC).", "r²SCAN single points in our DFT code, with a search for lower electronic states (95 atoms): 277 s on 16 vCPUs (AMD EPYC).", "the phases, bands and saddle relaxed again in PBEsol, in our DFT code, with steps from PET-MAD (95 atoms): 936 s on 8 vCPUs (AMD EPYC).", "tighter PBEsol relaxations of the phases in our DFT code (95 atoms): 150 s on 8 vCPUs (AMD EPYC).", "PBEsol single points in our DFT code, with a search for lower electronic states (95 atoms): 83 s on 16 vCPUs (AMD EPYC).", "the phases, bands and saddle relaxed again in LDA, in our DFT code, with steps from PET-MAD (95 atoms): 1,314 s on 8 vCPUs (AMD EPYC).", "tighter LDA relaxations of the phases in our DFT code (95 atoms): 258 s on 8 vCPUs (Intel Xeon).", "LDA single points in our DFT code, with a search for lower electronic states (95 atoms): 60 s on 16 vCPUs (AMD EPYC).", "HSE06 single points in our DFT code, with a search for lower electronic states (95 atoms): 65 s on one H200."]}